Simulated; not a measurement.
{"property": "migration barrier, by several methods", "host": "GeO2", "host_structure": "rutile", "defect": "interstitial H", "charge": 1, "unpaired_electrons": 0, "definition": "The highest point of the lowest path that was found on which the guest can travel without end in at least one direction, counted from the defect's lowest form (a form is a relaxed local minimum), at a fixed charge and spin. As for diffusion in equilibrium, the path needn't pass through that form, though a guest that starts there has to get out of it first. The guest may take a host atom's site while that atom stays beside it (within 3.3 Å for the lowest form, unless the path has a lower one, and about 4.7 Å on the way, or 0.3 Å more in the larger cell). It leaves out the energy to form the defect, and any trapping at others. That path is r²SCAN's, for travel along [0 0 1]. A rough first look in r²SCAN tried the charges +1 and −1, and set aside −1, for which it had no lowest form that held its carriers. This one was taken as the only one left. It needn't be the stable one at a given Fermi level.", "in_every_method": "The structures are r²SCAN's, in fixed supercells on the host's r²SCAN lattice, and the other methods' values are at those. A method shares the doubts of those that it builds on. There is no zero-point, thermal or spin–orbit term, and the two functionals have no added dispersion term. The values are for supercells with no spin polarisation, and a state with opposite moments on two parts of the defect can be lower. A charged cell has a uniform background, and no correction, which would nearly cancel in a barrier.", "check_against_measurements": "The only measured barriers of interstitials in oxides were of H, Li and He in TiO₂, SnO₂ and In₂O₃. The methods agreed far better with each other than with those. The search can miss a lower form or path, which no later method would mend, and a measured barrier can include trapping or be along a harder direction.", "methods": [{"method": "r²SCAN", "program": "dft", "how": "Plane-wave PAW DFT, on the host's r²SCAN lattice, with the supercell fixed and all atoms free. Forms were relaxed from many starts and joined by climbing-image elastic bands, in r²SCAN at 420 eV, in 96 sites with one mean-value k-point. The search then went on from its low forms and hops in 288 sites with one mean-value k-point. In all it took 66 relaxations and 39 bands in r²SCAN. r²SCAN's barrier is from single points on the deciding structures, at 520 eV with 2×2×2 k-points. Those runs were made earlier, and aren't among the times below.", "known_error": "It missed 5 measured barriers in oxides by 0.42 eV on average (at worst 1.16 too low).", "barrier_eV": 0.71}, {"method": "HSE06", "program": "dft", "how": "r²SCAN's value, plus the change from r²SCAN to HSE06 in self-consistent single points, in 96 sites at 520 eV with one mean-value k-point.", "known_error": "It missed 5 measured barriers in oxides by 0.44 eV on average (at worst 1.17 too low).", "barrier_eV": 0.74}, {"method": "RPA+ on r²SCAN's orbitals", "program": "dft", "how": "r²SCAN's value, plus the change from r²SCAN to exact exchange with random-phase correlation and a local short-range correction, evaluated once on r²SCAN's orbitals. That is for the whole cell of 96 sites at 500 eV, without the cores' correlation, at the one k-point (½, ½, 0).", "known_error": "It missed 5 measured barriers in oxides by 0.47 eV on average (at worst 1.16 too low). Another k-point moved its change by up to 0.24 eV in a test with a small gap, and by 0.03 or less in four others.", "barrier_eV": 0.79, "each_run_with_its_scf": ["28.4 minutes on 32 vCPUs, with 27 GiB", "23.6 minutes on 32 vCPUs, with 27 GiB"]}, {"method": "RPA+ on HSE06's orbitals", "program": "dft", "how": "HSE06's value, plus the change from HSE06 to exact exchange with random-phase correlation and a local short-range correction, evaluated once on HSE06's orbitals. That is for the whole cell of 96 sites at 500 eV, without the cores' correlation, at the one k-point (½, ½, 0).", "known_error": "It missed 5 measured barriers in oxides by 0.47 eV on average (at worst 1.16 too low). Other k-points moved its change by up to 0.05 eV in five hops in Si and Ge.", "barrier_eV": 0.78, "each_run_with_its_scf": ["32.3 minutes on 32 vCPUs, with 39 GiB", "33.3 minutes on 32 vCPUs, with 39 GiB"]}, {"method": "CCSD(T) embedded in RPA+", "program": "dft", "how": "The value in RPA+ on HSE06's orbitals, plus the change when coupled cluster with singles, doubles and perturbative triples replaces it for 42 electrons on and around 1 H, 4 O and 1 Ge, in the same cell and at the same k-point. It keeps about 8 to 11 virtual natural orbitals for each occupied one, with an MP2 correction for more. The rest of the crystal stays in RPA+.", "known_error": "It missed 5 measured barriers in oxides by 0.46 eV on average (at worst 1.13 too low). A larger region or more virtual orbitals moved it by up to 0.03 eV in five simple closed-shell hops.", "barrier_eV": 0.78, "each_run_with_its_scf_and_rpa": ["62.3 minutes on 32 vCPUs, with 39 GiB", "65.5 minutes on 32 vCPUs, with 39 GiB"]}], "warnings_in_those_runs": {"correlation_precision": "With these settings, the correlated method runs partly below double precision."}, "structures": {"about": "r²SCAN's places in the smaller cell, in Å, of the atoms near the change, at the minimum and then at the saddle, where like atoms are paired by nearness. The saddle needn't lie beside the minimum, so the arrows needn't show a single hop, and an atom's periodic image may be nearer to the guest than the place that is shown. A star marks CCSD(T)'s region.", "unit_cell_ang": [[4.41, 0.0, 0.0], [0.0, 4.41, 0.0], [0.0, 0.0, 2.87]], "supercell_ang": [[0.0, 8.821, 5.74], [8.821, 0.0, -5.74], [0.0, 8.821, -5.74]], "atoms": ["H* 0.00 0.00 0.00 → 0.36 -0.17 0.68", "O* -0.61 -0.78 0.00 → -0.57 -0.81 0.08", "O* 1.51 -0.46 1.43 → 1.37 -0.38 1.34", "O* 0.95 1.69 0.00 → 1.01 1.77 -0.01", "Ge* 0.20 -1.85 1.49 → 0.12 -1.98 1.49", "O* 1.51 -0.46 -1.43 → 1.53 -0.43 -1.44", "Ge -2.21 0.51 0.00 → -2.10 0.47 0.00", "O -1.23 1.29 1.42 → -1.20 1.29 1.44", "O -1.23 1.29 -1.42 → -1.20 1.28 -1.43", "Ge 2.42 0.41 0.00 → 2.43 0.46 -0.05", "Ge 0.21 -1.85 -1.49 → 0.19 -1.79 -1.44", "O -0.69 -0.93 2.86 → -0.69 -0.97 2.86", "O 0.99 -2.64 0.00 → 0.99 -2.66 0.01", "Ge 0.14 2.63 1.44 → 0.15 2.66 1.43", "O 0.99 1.76 2.86 → 1.00 1.78 2.86", "Ge 0.14 2.63 -1.44 → 0.15 2.63 -1.44", "Ge 2.35 0.42 2.87 → 2.34 0.45 2.88", "O -0.69 -0.93 -2.86 → -0.69 -0.92 -2.85", "O -2.91 -0.44 1.42 → -2.89 -0.44 1.43", "O -2.91 -0.44 -1.42 → -2.89 -0.45 -1.42", "O 3.21 1.28 1.44 → 3.20 1.27 1.43"]}, "run_times": ["r²SCAN single point, in the DFT code, 2 runs (97 atoms): 10 to 12 s each on 16 vCPUs (AMD EPYC).", "HSE06 single point, in the DFT code, 2 runs (97 atoms): 45 to 46 s each on 16 vCPUs (AMD EPYC).", "RPA+ single point on r²SCAN's orbitals, in the DFT code, 2 runs (97 atoms): 1,416 to 1,702 s each on 32 vCPUs (AMD EPYC).", "RPA+ single point on HSE06's orbitals, in the DFT code, 2 runs (97 atoms): 1,938 to 2,002 s each on 32 vCPUs (AMD EPYC).", "CCSD(T) within RPA+ single point on HSE06's orbitals, in the DFT code, 2 runs (97 atoms): 3,740 to 3,929 s each on 32 vCPUs (AMD EPYC)."]}